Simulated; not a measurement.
{"formula": "BiIn2GaS6", "space_group": "P2_1/m", "property": "refractive index and optical absorption", "method": {"name": "r²SCAN+rVV10 by independent particles, moved to HSE06's gap, without excitons, local fields, phonons or spin–orbit coupling", "program": "dft", "known_error": "In our tests on 54 crystals with direct gaps over 1.2 eV, it missed the refractive index measured below the gap by 3% on average, while Abbe numbers were about a quarter too high, and absorption near the edge was often only half the measured."}, "notes": ["Local fields would lower the index and the absorption most for light polarised perpendicular to its layers. In our tests on four layered semiconductors, that index less the one within the layers was 0.2 to 0.6 too high, so a large birefringence may be half the real one, and a small one many times too small or of the wrong sign. If p, d or f levels of Bi form a band edge, spin–orbit coupling mixes them, which can brighten a weak or forbidden transition, though not one that parity forbids, and can shrink the spread between polarisations.", "The onsets share the error of HSE06's gap. In our tests on 56 compounds of Tl, Pb or Bi, HSE06 without spin–orbit coupling missed the measured gap by 0.5 eV on average, and was usually too wide.", "Coordinates of k are in the reciprocal axes of the conventional cell.", "The remaining notes are on the crystal's structure and ground state.", "Without spin–orbit coupling, the gap in r²SCAN+rVV10 of a compound of Pb, Bi or Po can be far wider than the real one, as it is in PbTe and Bi₂Te₃.", "With spin–orbit coupling a gap in r²SCAN+rVV10 is usually too narrow, so it needn't be nearer the real one than the gap without."], "caution": "Some of these results are doubtful; see the notes after them.", "values": {"refractive_index_at_long_wavelengths": 2.7, "electronic_permittivity": 7.3, "refractive_index_at_589_nm": 2.93, "refractive_index_at_589_nm_by_polarisation": {"at 13° from c": 2.88, "at 40° from a": 2.92, "along b": 2.98}, "birefringence_at_long_wavelengths": 0.085, "birefringence_at_589_nm": 0.103, "abbe_number": 9.0, "onset_of_direct_absorption_at_1_per_μm_eV": 2.98, "onset_above_band_gap_eV": 0.26, "onset_of_direct_absorption_at_10_per_μm_eV": 3.24, "direct_absorption_at_589_nm_per_μm": 0, "efficiency_of_an_ideal_solar_cell_0.5_μm_thick_by_direct_absorption_percent": 5.1}, "structure": {"cell": {"a": 11.186, "b": 3.8, "c": 12.283, "beta": 116.81}, "sites": [["Bi", "2e", 0.0936, 0.25, 0.388], ["In", "2e", 0.2401, 0.25, 0.7764], ["In", "2e", 0.4498, 0.25, 0.3563], ["Ga", "2e", 0.6666, 0.25, 0.9058], ["S", "2e", 0.0109, 0.25, 0.7803], ["S", "2e", 0.2381, 0.25, 0.1309], ["S", "2e", 0.4584, 0.25, 0.7336], ["S", "2e", 0.6418, 0.25, 0.0769], ["S", "2e", 0.656, 0.25, 0.5688], ["S", "2e", 0.8593, 0.25, 0.396]], "relaxed_in": "r²SCAN+rVV10", "starting_structure": "a calculated one from the Materials Project"}, "ground_state": {"method": "r²SCAN+rVV10", "program": "dft", "energy_above_hull_meV_per_atom": 0, "magnetic_order": "none"}, "notes_on_the_results": {"notes": ["Every transition is moved up by 0.50 eV, which makes the least direct gap 2.76 eV, as in HSE06. The band gap in HSE06 is 2.72 eV, and without phonons nothing is absorbed between the two.", "The transition across r²SCAN+rVV10's least direct gap, at a point near k = (0.1, 0, 0.02), is weak: its Kane energy 2|p|²/m is 0.12 eV, as a mean over polarisations. The first transition at that point whose mean Kane energy is 1 eV or more lies 0.75 eV higher.", "Some polarisation reaches 1 per μm at 2.87 eV, and at 3.01 eV all of them do, a spread of 0.14 eV. The first polarisation lies perpendicular to the bc plane and the last at 16° from c, 75° apart.", "Up to 10 eV, the mean ε₂, smoothed, has a peak of 12 at 4.7 eV.", "Sunlight (AM1.5G) offers 3.8 mA/cm² above the band gap of 2.72 eV, of which a film 500 nm thick on a mirror, with no reflection at its front, absorbs 2.3. With only the radiative loss of a perfect absorber with that gap, a film's efficiency would be 5.1%.", "Spin–orbit coupling, which is left out, narrows the least direct gap by 0.35 eV, and may move the onsets by as much. The Abbe number would be lower, with the edge so near to blue light. A solar cell's efficiency could be far from this one."]}, "run_times": {"this_property": ["HSE06 single point with band energies (20 atoms, 20 k-points, bands at 5 k-points): 24 s on 32 vCPUs (AMD EPYC).", "r²SCAN+rVV10 single point with independent-particle optics, 2 runs (20 atoms, 40 k-points): 16 s (1 k-point for the optics, 34 empty bands) and 3.1 min (87 empty bands) on 16 vCPUs (AMD EPYC).", "Together these used 67 vCPU-minutes."]}}